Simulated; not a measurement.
{"property": "binding energies and charge levels of a defect pair", "host": "zinc-blende GaP", "formula": "GaP", "space_group": "F-43m", "defect": "Cd on a site of Ga next to S on a site of P", "symbol": "Cd_Ga–S_P", "method": "The defects' values and the gaps are calculated by DFT, and not measured. The main ones are the hybrid HSE06's, with r²SCAN's beside them where those were obtained. The program is the DFT code, a plane-wave PAW code, at 420 eV, with one mean-value k-point in each supercell. In every functional the cell is held at r²SCAN's lattice, and the host's sites and the distances between them are r²SCAN's. At each charge r²SCAN relaxed many starts in the small cell (sites, bonds made or broken, spins and random moves), and the best of those in the main cell. HSE06 then relaxed the best few at the charges that might be stable, with further starts where a carrier might settle on one atom. In the main cell the lowest states' energies add r²SCAN's change from that k-point to a 2×2×2 mesh. Charged cells have Kumagai and Oba's correction (Phys. Rev. B 89, 195205), by our own code, with the static permittivity. Band edges are the perfect crystal's in the same functional, a hybrid's from a coarse mesh plus r²SCAN's change to a fine one, and they aren't shifted to the measured gap. As a check of the size, r²SCAN's lowest structures were relaxed again in the large cell. There is no spin–orbit coupling, dispersion term or vibrational energy. Each run's spin is collinear and fixed. Open shells with no net spin were tried only on dangling bonds in a covalent crystal, or where some moments had turned over by themselves. Holes on separate anions were mostly tried only with parallel spins, so their net spin is undecided.", "known_error": "Against 60 measured levels of pairs, most of them in Si and none a deep one in an oxide, this method's HSE06 missed by 0.09 eV on average and by at most 0.42, so close levels or spins may be in the wrong order, and 14 of the 60 came out metastable or at or beyond a band's edge. Against 18 measured binding energies HSE06 missed by 0.21 eV on average and by at most 0.74, nearly always binding too strongly. Other functionals' values weren't checked against measurements. Levels in wide-gap oxides and nitrides are probably less sure, since they move with the share of exact exchange. The large cell moved about 95% of r²SCAN's levels and bindings by 0.09 eV or less, though it tends to move a layered host's further. Searching 61 defects again, with three times the random moves, found a lower state in HSE06 for 5 of them, by 0.2 to 0.5 eV, and at 7 of 183 stable charges.", "definitions": "The two parts are nearest neighbours of their kinds of site, and an interstitial lies beside its partner or on an atom beside it. A binding energy is the separate parts' energy less the pair's, so it's positive where they attract. At a fixed charge the parts share it in the cheapest way that their counted states allow, which may leave a hole (h⁺) or an electron (e⁻) to the crystal. At a given Fermi level each has its own stable charge, and electrons come and go at that level. A neutral defect is the lowest of its neutral state and its charged ones with their carriers given to the crystal, at the band's edge or self-trapped. Each charge has the lowest sites, shape and spin that were found for it, so a level may join states on unlike sites. Levels are thermodynamic. Stable charges, structures and unlabelled values are HSE06's. A level at or just beyond an edge is of a localised state, and may lie inside the real gap, above all where HSE06's is too narrow. Another functional's values are for the same charges, from its own valence band, and may lie outside its own gap. They're left out where no such state was obtained in it, or its lowest isn't counted. A state isn't counted if a carrier has over 30% of its weight spread on the far half of the atoms, so shallow, hydrogen-like levels are missing, and such a donor or acceptor shows as charged across the gap. Nor is one in which the host breaks down at an extreme charge, by joining its anions with more holes than the parts bring or by further atoms leaving their sites, though most that have a milder charge's shape do count, as do most pairs with v_O at +2. Such states weren't searched in full. A state's energy is its cell's less the perfect cell's, with its electrons exchanged at the valence band's top and no reservoir for its atoms. Its nearest atoms are in Å from its middle. An atom's moment is the spin in its share of the cell, which can be a neighbour's dangling bond's. A small v is a vacancy.", "notes_with_values_in_HSE06_unless_they_name_another_method": [], "band_gap_eV": {"HSE06": 2.24, "r2SCAN": 1.84}, "binding_energies": {"at_fixed_charge": [{"reaction": "Cd_Ga(-1) + S_P(+1) → Cd_Ga–S_P(0)", "binding_eV": {"HSE06": 0.72, "r2SCAN": 0.71, "r2SCAN_in_the_large_cell": 0.71}}], "by_fermi_level_in_HSE06": [{"fermi_level": "the valence band's top", "reaction": "Cd_Ga(-1) + S_P(+1) → Cd_Ga–S_P(0)", "binding_eV": {"HSE06": 0.72}}, {"fermi_level": "mid-gap", "reaction": "Cd_Ga(-1) + S_P(+1) → Cd_Ga–S_P(0)", "binding_eV": {"HSE06": 0.72}}, {"fermi_level": "the conduction band's bottom", "reaction": "Cd_Ga(-1) + S_P(+1) → Cd_Ga–S_P(0)", "binding_eV": {"HSE06": 0.72}}], "between_neutral_defects_in_HSE06": {"binding_eV": {"HSE06": 2.96}, "with_their_carriers_in_the_crystal": ["Cd_Ga(-1)", "S_P(+1)"]}, "further_apart_in_r2SCAN": {"charge": 0, "about": "Some pairings beyond nearest neighbours, on the nearest pair's kinds of site, each relaxed once at its spin, with no search. A negative energy means that it's bound more strongly.", "pairings": [{"sites_apart_Å": 4.52, "energy_above_the_nearest_pair_eV": {"r2SCAN": 0.45}}]}}, "stable_charges_in_HSE06": [0], "charge_transition_levels": [], "parts_alone": {"Cd_Ga": {"stable_charges_in_HSE06": [-1], "charge_transition_levels": []}, "S_P": {"stable_charges_in_HSE06": [1], "charge_transition_levels": []}}, "states": [{"method": "HSE06, with r²SCAN's change to the finer mesh in its energy", "charge": 0, "stable_for_fermi_levels_eV": [0.0, 2.24], "net_spin_μB": 0, "structure": "One Cd lies on a 4-fold site of Ga, with 3 P at 2.48 Å and 1 S at 2.61 Å. One S lies on a 4-fold site of P, with 3 Ga at 2.39 Å and 1 Cd at 2.61 Å. Those two atoms are 2.61 Å apart.", "energy_eV": {"HSE06": -4620.717}, "of_which_Kumagai_Oba_correction_eV": 0, "nearest_atoms": ["Cd 0.75 0.75 -0.75", "S -0.75 -0.75 0.75", "Ga 0.74 -2.07 2.07", "Ga -2.07 0.74 2.07", "Ga -2.07 -2.07 -0.74", "P -0.74 2.15 -2.15", "P 2.15 -0.74 -2.15", "P 2.15 2.15 0.74"]}], "search": {"charges_tried": [-2, -1, 0, 1, 2], "r2SCAN_relaxations_in_the_small_cell": 212, "r2SCAN_relaxations_in_the_main_cell": 11, "HSE06_relaxations": 1}, "host_crystal": {"lattice": "relaxed in r²SCAN", "primitive_cell_Å": ["2.7255 -2.7255 0.0000", "-2.7255 0.0000 -2.7255", "2.7255 2.7255 0.0000"], "atoms_Å": ["Ga 0.0000 0.0000 0.0000", "P 1.3628 -1.3628 -1.3627"], "static_permittivity_in_r2SCAN_xx_yy_zz": [11.4, 11.4, 11.4], "supercells": {"small": {"atoms": 64, "nearest_image_Å": 10.9}, "main": {"atoms": 216, "nearest_image_Å": 16.4, "matrix": [[-3, -6, -3], [-3, 0, 3], [-3, 0, -3]], "k_point": [0.23, -0.23, -0.25]}, "large": {"atoms": 512, "nearest_image_Å": 21.8}}}, "run_times": ["search of many r²SCAN relaxations, four at a time, in the small cell, 9 runs (64 atoms): 739 to 1,478 s each on 16 vCPUs (AMD EPYC).", "r²SCAN relaxation, in the main cell, 13 runs: 4 to 11 s each on one H100.", "HSE06 band edges, in the primitive cell (2 atoms): 6 s on 32 vCPUs (AMD EPYC).", "r²SCAN band edges, in the primitive cell, 2 runs (2 atoms): 5 to 24 s each on 32 vCPUs (AMD EPYC).", "HSE06 relaxation, in the main cell, 2 runs: 10 to 12 s each on one H100.", "r²SCAN single point, in the main cell on 2×2×2 k-points, 5 runs: 7 to 8 s each on one H100.", "r²SCAN single point, in the main cell: 4 s on one H100.", "r²SCAN relaxation, in the large cell, 2 runs: 11 to 14 s each on one H100."]}